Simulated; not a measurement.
{"formula": "Li2SrZn2Ge2", "space_group": "R-3m", "property": "band gap", "method": {"name": "HSE06, without phonons or spin–orbit coupling", "program": "dft", "known_error": "In our tests HSE06 closed several narrow gaps, of up to 0.3 eV, and an optical one of 0.75 eV. A zero can also be false where the real crystal has a lower symmetry."}, "values": {"band_gap_eV": 0.0}, "structure": {"cell": {"a": 4.286, "c": 25.588}, "sites": [["Li", "6c", 0, 0, 0.1401], ["Sr", "3a", 0, 0, 0], ["Zn", "6c", 0, 0, 0.4293], ["Ge", "6c", 0, 0, 0.2473]], "relaxed_in": "r²SCAN", "starting_structure": "a calculated one from the Alexandria database"}, "ground_state": {"method": "r²SCAN", "program": "dft", "energy_above_hull_meV_per_atom": 0, "band_gap_eV": 0.0, "magnetic_order": "none"}, "notes_on_the_results": {"notes": ["The valence and conduction bands overlap, by at least 0.60 eV."]}, "run_times": {"this_property": ["HSE06 single point with band energies (7 atoms, 128 k-points, bands at 4 k-points): 10 s on 16 vCPUs (AMD EPYC)."]}}